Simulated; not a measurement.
{"formula": "Pb4Ga4GeS12", "space_group": "P-42_1c", "property": "the gap in a hybrid made for molecules, with unscreened exchange at long range", "method": {"name": "a long-range corrected hybrid, starting from the crystal as relaxed in r²SCAN", "program": "dft", "settings": {"hybrid": "CAM-B3LYP"}, "run_in": "CAM-B3LYP", "as_run": ["The DFT code calculated the crystal as relaxed in r²SCAN, with no atom moved, in CAM-B3LYP, which has 19% exact exchange at short range and 65% at long range, with parameters fitted to molecules."], "in_general": "CAM-B3LYP (Yanai et al., 2004) and LC-ωPBE (Vydrov and Scuseria, 2006) lack a crystal's screening. Spin–orbit coupling and zero-point motion are left out. Allowing for those, in our tests CAM-B3LYP's gaps were 1 to 3 eV too wide in semiconductors and main-group oxides, and LC-ωPBE's 4 to 5, reaching 5 and 7 with partly filled d shells. CAM-B3LYP was within about 1 eV in alkali halides and alkaline-earth fluorides. The DFT code gives the levels and the moments. Our own scripts find the band edges, taking levels between the k-mesh's points from a like hybrid of shorter range.", "caveats": ["Spin–orbit coupling, which is left out, may narrow this gap. In our tests on 186 insulators with lead, pooled over methods from PBE and r²SCAN to hybrids and G₀W₀, it took 0.3 eV off the gap in the median, and up to 1.4."]}, "notes": ["The DFT code calculated the crystal as relaxed in r²SCAN, with no atom moved, in CAM-B3LYP, which has 19% exact exchange at short range and 65% at long range, with parameters fitted to molecules."], "structure": {"cell": {"a": 12.782, "c": 6.21}, "sites": [["Pb", "8e", 0.0079, 0.3166, 0.4057], ["Ga", "8e", 0.148, 0.764, 0.957], ["Ge", "2a", 0, 0, 0], ["S", "8e", 0.019, 0.6406, 0.9652], ["S", "8e", 0.0923, 0.0966, 0.2294], ["S", "8e", 0.1898, 0.7943, 0.3092]], "relaxed_in": "r²SCAN", "starting_structure": "a measured one from the Crystallography Open Database"}, "values": {"band_gap_by_CAM-B3LYP_in_eV": 5.78}, "notes_on_the_results": {"notes": ["Band gap (CAM-B3LYP): 5.78 eV, indirect, from Γ to A. The least direct gap is 5.91 eV, at A. Spin–orbit coupling, which is left out, may narrow this gap. In our tests on 186 insulators with lead, pooled over methods from PBE and r²SCAN to hybrids and G₀W₀, it took 0.3 eV off the gap in the median, and up to 1.4. r²SCAN's own gap is 2.68 eV, from M to A, and its least direct gap is 2.80 eV."]}, "run_times": {"this_calculation": ["CAM-B3LYP single point (42 atoms, 6 k-points): 2.7 min on 32 vCPUs (AMD EPYC).", "The DFT code, double-range-separated hybrid single point with band energies (42 atoms, 6 k-points, bands at 4 k-points): 3.5 min on 32 vCPUs (AMD EPYC).", "Together these used 3.3 vCPU-hours."]}}